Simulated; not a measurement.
{"formula": "BaZn2As2", "space_group": "Pnma", "property": "point defect", "of": {"defect": "Zn on As's site", "site": ["As", "4c", 0.4788, 0.25, 0.6595]}, "method": {"name": "HSE06 supercell at one k-point, with the atoms held where r²SCAN left them after a search in PBEsol, and corrected for its size", "program": "VASP 6.6.1, with our DFT code for the band gap and the permittivities, our DFT code for the step to the valence-band top, and pydefect 0.10.1 for the correction", "known_error": "This sort of defect wasn't checked systematically, but donors' levels deeper than 0.1 eV were 0.3 eV from measured ones on average, and anion vacancies' 0.5 eV. Any check of this hybrid's levels against measurement, here or in the notes, used r²SCAN's step from the supercell's highest filled level to the valence-band top. None was repeated with the hybrid's own step, which is used here. That step is calculated in our DFT code, and is taken to be the same in VASP."}, "notes": ["Each charge's spin was chosen at a k-point that splits degenerate levels, and in PBEsol unless another came close there, so a higher one may be the true one. Only the nearest neighbours are listed, so longer bonds may be left out."], "caution": "Some of these results are doubtful; see the notes after them.", "values": {"host_band_gap_eV": 0.78, "stable_charges": [0, -1], "further_charges_may_be_stable": true, "transition_levels": [{"charges": "0/-1", "above_valence_band_eV": null, "below_conduction_band_eV": null}]}, "structure": {"cell": {"a": 10.032, "b": 4.246, "c": 10.874}, "sites": [["Ba", "4c", 0.247, 0.25, 0.3262], ["Zn", "4c", 0.048, 0.25, 0.6172], ["Zn", "4c", 0.099, 0.25, 0.0505], ["As", "4c", 0.3504, 0.25, 0.0399], ["As", "4c", 0.4788, 0.25, 0.6595]], "relaxed_in": "r²SCAN", "starting_structure": "a measured one from the Crystallography Open Database"}, "ground_state": {"method": "r²SCAN", "program": "our DFT code", "energy_above_hull_meV_per_atom": 0, "magnetic_order": "none"}, "notes_on_the_results": {"notes": ["Charges from +3 to −3 were calculated, in a supercell of 60 atoms whose images lie 10.0 Å apart. There, at one mean-value k-point, away from Γ, VASP relaxed 23 defect structures with PBEsol, and then, with r²SCAN, the best at each charge that the defect held. A relaxation stops, often at its first step in the second functional, once it is predicted to gain under 4 meV more in the first or 8 meV in the second, and that gain is counted. One that runs out of steps may have up to 50 meV left. The size correction (after Kumagai and Oba) uses a static permittivity of 19 to 24 by axis, from our DFT code's perturbation theory with r²SCAN. That functional gives this crystal a direct gap of only 0.54 eV, so the permittivity is a rough one, from a coarse k-mesh that avoids the points of high symmetry. Of two sites it is on the one that is lowest at a charge of −3, by 0.16 eV in PBEsol. Its other charges were started only there, and on another site its levels may differ.", "VASP then ran HSE06 on six of the defect's structures and on the perfect cell, with the atoms held. Those are the states that were stable in r²SCAN or might become so, and the hybrid hasn't tested any other charge. The valence-band top is the perfect cell's highest level, moved by HSE06's own step from its k-point to the true top, and the gap of 0.8 eV is HSE06's by our DFT code. The step from the perfect cell's highest filled level to the valence-band top is 0.30 eV, by two HSE06 runs in our DFT code on r²SCAN's structures: the perfect supercell at its one k-point, and the crystal's own cell on a k-mesh. Having only one k-point shifts that level, usually downwards through the exact exchange, and counting the step from it cancels that error.", "A carrier that is widely spread in r²SCAN isn't shown to be localised in the hybrid. In so small a cell its exchange with itself and the size correction then make its level too deep, so that isn't settled. In our tests such acceptors came out 0.15 to 0.35 eV deeper than measured.", "A charge of +1 isn't counted, since its last carriers may belong to the host, and stay near the defect only in so small a cell. But it may be a real state of the defect.", "As the Fermi level rises through the gap, the defect's charge seems to go from +1 to 0, then −1. (+1/0) isn't settled, and came out 0.02 eV above the valence-band top and 0.76 eV below the conduction-band bottom. (0/−1) isn't settled, and came out 0.39 eV above the valence-band top and 0.39 eV below the conduction-band bottom.", "Counting from the valence-band top, the study from r²SCAN's energies, in the same gap, has (0/−1) at 0.23 eV.", "At a charge of −1, it has 4 Zn at 2.43 to 2.49 Å and 2 Ba at 3.48 to 3.53 Å, where As had 4 Zn at 2.53 to 2.58 Å and 2 Ba at 3.48 Å. At a charge of 0, with one unpaired electron and 53% of the atoms' spin on three Zn and two As, it has 4 Zn at 2.44 to 2.54 Å and 2 Ba at 3.54 Å, where As had 4 Zn at 2.53 to 2.58 Å and 2 Ba at 3.48 Å. At a charge of +1, with two unpaired electrons, it has 4 Zn at 2.53 to 2.56 Å and 2 Ba at 3.60 to 3.63 Å, where As had 4 Zn at 2.53 to 2.58 Å and 2 Ba at 3.48 Å.", "The remaining notes are on the crystal's structure and ground state.", "Learned potentials relaxed some other structures of this formula and put them higher, and DFT didn't calculate them, so one may still be lower.", "At its size, the gap in r²SCAN is typically 20 to 40% too narrow, by our tests, and can be under half the real one."]}, "run_times": {"this_property": ["Our DFT code, r²SCAN single point (20 atoms, 24 k-points): 17 s on 4 vCPUs (Intel Xeon 6975P-C).", "Our DFT code, HSE06 single point (20 atoms, 32 k-points): 1.8 min on 32 vCPUs (AMD EPYC).", "Our DFT code, r²SCAN single point with band energies (20 atoms, 63 k-points, bands at 4 k-points): 18 s on 4 vCPUs (AMD EPYC 9R45).", "Our DFT code, r²SCAN DFPT permittivity and Born charges with their ground state (20 atoms, 20 k-points): 46 s on one H100 GPU.", "Our DFT code, r²SCAN DFPT Γ-point phonons with their ground state (20 atoms, 20 k-points): 24 min on 16 vCPUs (AMD EPYC).", "pydefect, finite-size charge corrections, 32 runs: 2 to 3 s each on 4 vCPUs, summing to 71 s.", "Our DFT code, HSE06 single point of the perfect supercell for the step to the valence-band top (60 atoms, 1 k-point): 16 s on 16 vCPUs (Intel Xeon).", "Our DFT code, HSE06 single point with band edges for the step to the valence-band top (20 atoms, 54 k-points): 23 s on 16 vCPUs (Intel Xeon).", "Its runs, timed or not, include those on the perfect crystal, and the semilocal search for the defect's structures."]}}